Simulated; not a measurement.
{"formula": "Li3YBi2", "space_group": "P-3m1", "property": "band gap", "method": {"name": "HSE06, without phonons or spin–orbit coupling, but for the values that name the coupling", "program": "dft"}, "notes": ["The change that spin–orbit coupling makes to the gap is from HSE06 made self-consistent with it.", "In our tests on 16 gaps under 4 eV, HSE06 with the coupling was 0.2 eV narrower than measured on average, and it can be 1 eV narrower in an ionic crystal."], "caution": "Some of these results are doubtful; see the notes after them.", "structure": {"cell": {"a": 4.633, "c": 7.323}, "sites": [["Li", "1a", 0, 0, 0], ["Li", "2d", "1/3", "2/3", 0.1478], ["Y", "1b", 0, 0, 0.5], ["Bi", "2d", "1/3", "2/3", 0.7472]], "relaxed_in": "r²SCAN", "starting_structure": "a calculated one from the Materials Project"}, "values": {"band_gap_eV": 0.09, "gap_type": "indirect", "valence_top_at": "Γ", "conduction_bottom_at": "L", "least_direct_gap_eV": 1.11, "least_direct_gap_at": "Γ", "band_gap_with_spin_orbit_eV": 0.0}, "ground_state": {"method": "r²SCAN", "program": "dft", "energy_above_hull_meV_per_atom": 0, "band_gap_eV": 0.0, "band_gap_with_spin_orbit_eV": 0.0, "magnetic_order": "none"}, "notes_on_the_results": {"notes": ["With the coupling, any gap is under 0.05 eV.", "The remaining notes are on the crystal's structure and ground state.", "The ground state's bands, in r²SCAN, touch or overlap only slightly, and that functional can close a real gap.", "Spin–orbit coupling takes the ground state's density of states at the Fermi level from 0.02 to 0.07 per eV per atom."], "on_the_method": {"known_error": "In our tests on 27 semiconductors to which it gave under 1 eV, HSE06 missed the measured gap by 0.2 eV on average."}}, "run_times": {"this_property": ["HSE06 single point (6 atoms, 144 k-points): 16 s on 16 vCPUs (AMD EPYC).", "HSE06+SOC single point (6 atoms, 144 k-points): 2.0 min on 16 vCPUs (AMD EPYC).", "Together these used 37 vCPU-minutes."]}}